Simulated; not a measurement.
{"formula": "Sb2Se3", "space_group": "P2_1/m", "property": "Mössbauer parameters", "of": {"nucleus": "121Sb"}, "method": {"name": "r²SCAN+rVV10", "program": "dft", "known_error": "In our tests its isomer shifts missed 16 measured ones by 0.5 mm/s on average, and its quadrupole couplings missed 83 measured ones of various elements, three of them Sb's, by 10% in the median."}, "notes": ["The parameters are for atoms at rest. Velocities are for the γ ray of 37.13 keV. The coupling is eQVzz, for the ground level's tabulated quadrupole moment Q of −543 mb (Stone, IAEA, INDC(NDS)-0833, 2021). A site's number counts its element's sites in the structure's order.", "The isomer shift is against InSb, from the density at the nucleus by a straight line that is fitted to the measured shifts of 16 sites. In our tests that line put InSb itself at +0.47 mm/s, and not at zero. How well it ranks similar crystals hasn't been tested.", "Spin–orbit coupling is left out, which can move the gradients at and beside Sb. In our tests it moved some heavy elements' by next to nothing, and Bi's in Bi₂Se₃ by over half."], "caution": "The crystal's structure or ground state is in some doubt; see the notes after the results.", "values": {"sites": {"Sb1": {"isomer_shift_mm_per_s": -6.14, "quadrupole_coupling_mm_per_s": 4.8, "Vzz_1e21_V_per_m2": -11.0, "asymmetry": 0.09, "Vzz_axis": "towards a neighbouring Se"}, "Sb2": {"isomer_shift_mm_per_s": -5.78, "quadrupole_coupling_mm_per_s": 6.39, "Vzz_1e21_V_per_m2": -14.6, "asymmetry": 0.04, "Vzz_axis": "at 12° to its shortest bond (to Se)"}}, "mean_isomer_shift_mm_per_s": -5.96}, "structure": {"cell": {"a": 6.317, "b": 3.997, "c": 11.278, "beta": 97.17}, "sites": [["Sb", "2e", 0.18, 0.25, 0.1252], ["Sb", "2e", 0.2367, 0.25, 0.4706], ["Se", "2e", 0.5888, 0.25, 0.3703], ["Se", "2e", 0.7721, 0.25, 0.0504], ["Se", "2e", 0.9334, 0.25, 0.7043]], "relaxed_in": "r²SCAN+rVV10", "starting_structure": "a calculated one from the Open Quantum Materials Database"}, "ground_state": {"method": "r²SCAN+rVV10", "program": "dft", "energy_above_hull_meV_per_atom": 43, "magnetic_order": "none"}, "notes_on_the_results": {"notes": ["By Löwdin's projections, Sb1's valence shell holds 1.90 s and 2.48 p electrons, of which the p orbital along the axis of Vzz holds 0.86 electrons, and the two across it 0.81 each on average; Sb2's valence shell holds 1.88 s and 2.53 p electrons, of which the p orbital along the axis of Vzz holds 0.91 electrons, and the two across it 0.81 each on average. These counts move charge from anions to cations, so they compare only between sites with like neighbours, and to about 0.03 electron. In our tests an imbalance of under 0.2 electron followed the gradient poorly. In a few test crystals an s electron was worth about −19 mm/s of shift, and a p electron +1.", "The remaining notes are on the crystal's structure and ground state.", "The crystal's relaxation moved far from the starting structure.", "The crystal lies 43 meV per atom above another structure of this formula, a measured one (COD 1537807) in space group Pnma, whose strongest bonds, judged by their lengths, form chains.", "In r²SCAN+rVV10, a gap as narrow as this crystal's is often half the real one, or less."]}, "run_times": {"this_property": ["r²SCAN+rVV10 single point with electric field gradients (10 atoms, 144 k-points): 10 s on 16 vCPUs (AMD EPYC).", "r²SCAN+rVV10 single point (10 atoms, 144 k-points): 11 s on 16 vCPUs (AMD EPYC).", "Together these used 5.6 vCPU-minutes."]}}